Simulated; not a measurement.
{"formula": "Ga4BiAs3", "space_group": "Amm2", "property": "surface energy and work function", "of": {"face": "(0 1 1)", "terminations": ["Ga, with Ga at 0.11 Å and 2 As at 0.83 Å beneath it as cut", "BiAs, with 2 Ga at 0.91 Å beneath it as cut"]}, "method": {"name": "r²SCAN+rVV10 on a slab", "program": "dft", "known_error": "In our r²SCAN tests, work functions were 0.2 eV too low on average and up to 0.7 (37 faces of 16 crystals), and five elements' mean surface energies within 21% of measurement; compounds' are untested."}, "notes": ["The surface stress is rough: in our test on one face of a metal, it went from 0.8 to 1.9 N/m with the mesh and the thickness.", "The cut breaks 3.4 Ga–As (2.53 Å) and 3.4 Ga–Bi (2.65 Å) bonds per nm², for the two new faces together.", "The slab's two sides differ, so its energy and stress are their means, and any pair of numbers is in the order of the terminations.", "The slab is bare and stoichiometric. A learned potential (PET-OMat) chose its cut and starting positions, from which r²SCAN+rVV10 relaxed it, with its middle held. A reconstruction may have been missed, and no other thickness was tried.", "The values leave out spin–orbit coupling."], "caution": "The crystal's structure or ground state is in some doubt; see the notes after the results.", "values": {"mean_surface_energy_J_per_m2": 0.91, "work_function_eV": [3.51, 5.6], "mean_tensile_surface_stress_averaged_over_directions_N_per_m": 1.5, "outer_atoms_move_out_from_slab_middle_A": [{"Ga": {"least": -0.61, "greatest": 0.82}}, {"As": 0.09, "Bi": 0.45}]}, "structure": {"cell": {"a": 4.104, "b": 8.231, "c": 11.665}, "sites": [["Ga", "2a", 0, 0, 0], ["Ga", "2a", 0, 0, 0.4841], ["Ga", "4e", 0.5, 0.2371, 0.2298], ["Bi", "2b", 0.5, 0, 0.8603], ["As", "2b", 0.5, 0, 0.3599], ["As", "4d", 0, 0.2495, 0.6109]], "relaxed_in": "r²SCAN+rVV10", "starting_structure": "a calculated one from the Alexandria database", "slab": {"atoms": 32, "thickness_A": 13.5, "surface_cell": {"a": 7.14, "b": 8.21, "gamma": 90.0}}}, "ground_state": {"method": "r²SCAN+rVV10", "program": "dft", "energy_above_hull_meV_per_atom": 61, "magnetic_order": "none"}, "notes_on_the_results": {"notes": ["Relaxing doubles the face's cell.", "Another cut of this face gives 0.81 J/m², as the mean of its two sides.", "The remaining notes are on the crystal's structure and ground state.", "The ground state's bands, in r²SCAN+rVV10, touch or overlap only slightly, and that functional can close a real gap."]}, "run_times": {"this_property": ["The learned potential PET-OMat, first guess at the structure, which DFT may not use (8 atoms): 9 s on 4 vCPUs (Intel Xeon).", "The learned potential PET-OMat, screening and relaxations of candidate slabs, 3 runs (at most 112 atoms): from 41 s (1 face) to 3.1 min (13 faces) on 16 vCPUs, summing to 4.6 min.", "r²SCAN+rVV10 relaxation in a fixed cell, 5 runs (cell with vacuum): from 46 s (24 atoms, 36 k-points, 4 steps) to 92 s (32 atoms, 30 k-points, 6 steps) on 16 vCPUs (AMD EPYC), summing to 5.4 min.", "r²SCAN+rVV10 single point, 8 runs: from 22 s (8 atoms, 1,024 k-points) to 70 s (32 atoms, 56 k-points, cell with vacuum) on 16 vCPUs (AMD EPYC), summing to 6.7 min.", "r²SCAN+rVV10 single point with band energies, 2 runs (24 atoms, cell with vacuum): 65 s (64 k-points, bands at 13 k-points) and 78 s (70 k-points, bands at 21 k-points) on 16 vCPUs (AMD EPYC).", "Together these used 5.1 vCPU-hours.", "These runs were for 5 cuts of its faces together."]}}